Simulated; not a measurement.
{"material": "amorphous Mg₀.₈Ti₀.₂O₁.₀₃N₀.₁₁ on InP", "family": "amorphous insulators on silicon, germanium and other cubic channels", "design": {"channel": "InP", "host": "Mg", "guest": "Ti", "share": 0.2, "nitrogen": 0.1}, "what": "one periodic stack of amorphous Mg₀.₈Ti₀.₂O₁.₀₃N₀.₁₁ and InP(001), with two interfaces", "formula": "In48Mg64Ti16N10O93P40", "method": "A stack is periodic, with two abrupt interfaces on InP(001), and has no native oxide, interlayer, hydrogen or fixed charge. Both of the channel's faces end in In. The insulator has just enough extra anions to take the electrons of the faces' cut bonds. The insulator was melted and quenched between the faces by the learned potential PET-MAD, with every mass set to 25 u, under restraints that keep the channel whole, its back bonds free of anions, the anions apart and the film unpolarised. Then r²SCAN relaxed it for up to about eight steps at one k-point, with the channel's inner planes held, and lined up the two sides by the potentials at their atoms. The insulator's edges are medians over 6 cells of the glass alone, which PET-MAD quenched and r²SCAN relaxed. They are from PBE0 with 1/ε∞ of exact exchange, in one snapshot of PET-MAD's zero-point and 300 K vibrations. The channel's edges are HSE06's at r²SCAN's lattice, with the valence edge raised as spin–orbit coupling raises r²SCAN's. The code is our DFT code, but for the channel's lattice and spin–orbit shift and the glass's ε∞, which are VASP's.", "check_against_measurements": {"summary": "This method failed its check, against internal photoemission from one group on 12 channels and photoemission from seven groups on silicon. Between channels, a change in the insulator's conduction edge over the channel's valence edge was 0.68 eV off (root mean square), where 0.5 was allowed and predicting no change gives 0.70. A change of insulator was 0.69 eV off for electrons, against 0.64, and 0.87 for holes, against 0.92. Without silica, both were about twice as far off as predicting no change. Against internal photoemission, the conduction edges of insulators other than silica lay 0.5 eV too low on silicon, on average, and 0.5 eV too high on germanium. Barriers for holes were 0.7 eV too high on average, and Al₂O₃'s and HfO₂'s on silicon 0.9 to 2.3 eV too high. Nine of the alloy channels weren't compared, SiGe among them. The channel's gap, which the barrier for electrons subtracts, is unchecked, as are the density, the permittivity and the bonds.", "properties": {}}, "caveats": ["The potential feels no long-range field, and it sets where the ions near the interface end up, and so the interface's dipole. Melting eight pairs again in r²SCAN moved their mean barriers by up to 0.7 eV, and the standard errors leave that out.", "A stack has a gap if r²SCAN gives it over 0.3 eV at its one k-point. The others are averaged in, and the mean is unsound if they are the majority.", "By our own rule, a cell is partly crystallised if its cations' strongest Bragg peak is over half a perfect crystal's. Glassy ones have 0.15 to 0.4 of it, and some lie between.", "The hybrid's gaps of these glasses can miss those of real films by about 2 eV either way. Silica's is 9.9 eV against a measured 8.9 (Afanas'ev and Stesmans, 2000)."], "this_stack": {"electron_barrier_ev": 2.255, "hole_barrier_ev": 1.723, "r2scan_gap_at_one_k_point_ev": 1.422}, "mean_of_all_stacks": {"electron_barrier_ev": 2.229, "hole_barrier_ev": 1.75, "percent_with_a_gap": 100.0}, "partly_crystallised": false, "strongest_bragg_peak_of_the_cations": 0.191, "mean_atom_of_the_channel_faces": {"bonds_to_insulator_anions": 2.0, "bonds_to_insulator_cations": 0.688, "bonds_along_the_face": 0.0, "share_with_under_four_bonds": 0.25}, "largest_force_left_ev_angstrom": 0.36, "quench_ps": 13.8, "structure_from_learned_potential": {"lattice_angstrom": [[11.81, 0.0, 0.0], [0.0, 11.81, 0.0], [0.0, 0.0, 33.21]], "sites_fractional": [["In", 0.9817, 0.9621, 0.4446], ["In", 0.2709, 0.2719, 0.4419], ["In", 0.9788, 0.5376, 0.4548], ["In", 0.2247, 0.7454, 0.4419], ["In", 0.5218, 0.0154, 0.4466], ["In", 0.7446, 0.2539, 0.4486], ["In", 0.5562, 0.552, 0.4418], ["In", 0.746, 0.7883, 0.4539], ["P", 0.1156, 0.3885, 0.4097], ["P", 0.3758, 0.1222, 0.4011], ["P", 0.12, 0.8772, 0.3958], ["P", 0.3765, 0.6303, 0.4036], ["P", 0.6282, 0.3824, 0.3998], ["P", 0.8789, 0.1288, 0.4064], ["P", 0.6266, 0.8845, 0.3992], ["P", 0.8587, 0.6381, 0.4025], ["In", 0.002, 0.2538, 0.3591], ["In", 0.2517, 0.0019, 0.3547], ["In", 0.9943, 0.7444, 0.3552], ["In", 0.2509, 0.5032, 0.358], ["In", 0.5023, 0.2531, 0.3558], ["In", 0.7552, 0.0082, 0.3562], ["In", 0.4993, 0.7531, 0.3562], ["In", 0.7539, 0.503, 0.3551], ["P", 0.125, 0.125, 0.3112], ["P", 0.375, 0.375, 0.3112], ["P", 0.125, 0.625, 0.3112], ["P", 0.375, 0.875, 0.3112], ["P", 0.625, 0.125, 0.3112], ["P", 0.875, 0.375, 0.3112], ["P", 0.625, 0.625, 0.3112], ["P", 0.875, 0.875, 0.3112], ["In", 0.0, 0.0, 0.2667], ["In", 0.25, 0.25, 0.2667], ["In", 0.0, 0.5, 0.2667], ["In", 0.25, 0.75, 0.2667], ["In", 0.5, 0.0, 0.2667], ["In", 0.75, 0.25, 0.2667], ["In", 0.5, 0.5, 0.2667], ["In", 0.75, 0.75, 0.2667], ["P", 0.125, 0.375, 0.2223], ["P", 0.375, 0.125, 0.2223], ["P", 0.125, 0.875, 0.2223], ["P", 0.375, 0.625, 0.2223], ["P", 0.625, 0.375, 0.2223], ["P", 0.875, 0.125, 0.2223], ["P", 0.625, 0.875, 0.2223], ["P", 0.875, 0.625, 0.2223], ["In", 0.0, 0.25, 0.1778], ["In", 0.25, 0.0, 0.1778], ["In", 0.0, 0.75, 0.1778], ["In", 0.25, 0.5, 0.1778], ["In", 0.5, 0.25, 0.1778], ["In", 0.75, 0.0, 0.1778], ["In", 0.5, 0.75, 0.1778], ["In", 0.75, 0.5, 0.1778], ["P", 0.125, 0.125, 0.1334], ["P", 0.375, 0.375, 0.1334], ["P", 0.125, 0.625, 0.1334], ["P", 0.375, 0.875, 0.1334], ["P", 0.625, 0.125, 0.1334], ["P", 0.875, 0.375, 0.1334], ["P", 0.625, 0.625, 0.1334], ["P", 0.875, 0.875, 0.1334], ["In", 0.0042, 0.9906, 0.087], ["In", 0.2565, 0.2461, 0.0873], ["In", 0.9995, 0.5038, 0.0876], ["In", 0.2496, 0.7475, 0.0899], ["In", 0.5033, 0.0047, 0.0866], ["In", 0.755, 0.2414, 0.0885], ["In", 0.5046, 0.4974, 0.0895], ["In", 0.7514, 0.7522, 0.0852], ["P", 0.1405, 0.3819, 0.0432], ["P", 0.3784, 0.1261, 0.0391], ["P", 0.1206, 0.8554, 0.044], ["P", 0.3848, 0.6296, 0.0482], ["P", 0.6322, 0.3729, 0.0472], ["P", 0.8726, 0.1086, 0.0418], ["P", 0.6365, 0.8906, 0.0394], ["P", 0.8763, 0.6236, 0.0401], ["In", 0.9818, 0.2709, 0.0126], ["In", 0.2662, 0.9619, 0.002], ["In", 0.0317, 0.7035, 0.9901], ["In", 0.2824, 0.4998, 0.9984], ["In", 0.511, 0.2631, 0.9975], ["In", 0.7415, 0.0155, 0.9815], ["In", 0.4565, 0.8055, 0.0082], ["In", 0.7697, 0.473, 0.9982], ["Mg", 0.6753, 0.7279, 0.6135], ["O", 0.5083, 0.1739, 0.8263], ["O", 0.9677, 0.5866, 0.9443], ["O", 0.7216, 0.3332, 0.7005], ["O", 0.4382, 0.3931, 0.7042], ["Mg", 0.8472, 0.6038, 0.6714], ["O", 0.3608, 0.4454, 0.5583], ["Ti", 0.079, 0.6698, 0.6031], ["O", 0.2745, 0.2225, 0.6992], ["Mg", 0.9502, 0.4258, 0.9231], ["Mg", 0.5566, 0.338, 0.8252], ["Mg", 0.7789, 0.0185, 0.5977], ["O", 0.0729, 0.0092, 0.4981], ["Mg", 0.111, 0.023, 0.8341], ["O", 0.9032, 0.6437, 0.6131], ["O", 0.3487, 0.8219, 0.7704], ["Mg", 0.9391, 0.0174, 0.754], ["N", 0.6136, 0.6849, 0.4789], ["O", 0.1155, 0.42, 0.9038], ["Ti", 0.0114, 0.7837, 0.8277], ["N", 0.8233, 0.3832, 0.5951], ["O", 0.2895, 0.0227, 0.8363], ["Ti", 0.2344, 0.3696, 0.7275], ["Mg", 0.9811, 0.4071, 0.6325], ["O", 0.7544, 0.7581, 0.897], ["Mg", 0.9247, 0.717, 0.9083], ["Ti", 0.9037, 0.6866, 0.7561], ["Mg", 0.0297, 0.5047, 0.84], ["Mg", 0.7155, 0.6274, 0.5254], ["Mg", 0.7325, 0.154, 0.7247], ["N", 0.0571, 0.7561, 0.5589], ["Mg", 0.3564, 0.4782, 0.7942], ["O", 0.3177, 0.6932, 0.6777], ["O", 0.7691, 0.8693, 0.6318], ["O", 0.6741, 0.62, 0.6566], ["Mg", 0.2883, 0.9839, 0.9069], ["O", 0.89, 0.2774, 0.8984], ["O", 0.2931, 0.8273, 0.8965], ["O", 0.0781, 0.7901, 0.639], ["Mg", 0.1816, 0.2676, 0.6546], ["Mg", 0.717, 0.4931, 0.8895], ["N", 0.8764, 0.3502, 0.9751], ["Mg", 0.4611, 0.5914, 0.8586], ["O", 0.101, 0.3421, 0.7501], ["O", 0.537, 0.9356, 0.5055], ["O", 0.2568, 0.2566, 0.8586], ["Mg", 0.0879, 0.2595, 0.8822], ["O", 0.9299, 0.8807, 0.8689], ["Mg", 0.8961, 0.2299, 0.5872], ["O", 0.4999, 0.8564, 0.6884], ["Mg", 0.8832, 0.7932, 0.5857], ["Ti", 0.3763, 0.566, 0.7011], ["O", 0.2733, 0.121, 0.5524], ["Mg", 0.3588, 0.2737, 0.5506], ["O", 0.6084, 0.1501, 0.471], ["Ti", 0.9432, 0.0348, 0.5332], ["Mg", 0.9121, 0.5192, 0.5688], ["Mg", 0.6846, 0.3667, 0.5558], ["N", 0.8811, 0.8689, 0.4845], ["O", 0.256, 0.8999, 0.5709], ["O", 0.6157, 0.0171, 0.5858], ["O", 0.1957, 0.4288, 0.6721], ["N", 0.5868, 0.8384, 0.7717], ["Mg", 0.0934, 0.5456, 0.7015], ["O", 0.9492, 0.4706, 0.6836], ["Ti", 0.4703, 0.7196, 0.7791], ["O", 0.3519, 0.659, 0.8184], ["Mg", 0.4614, 0.7843, 0.4927], ["O", 0.0308, 0.2476, 0.6317], ["Mg", 0.1777, 0.3257, 0.8073], ["O", 0.8518, 0.3806, 0.7861], ["Mg", 0.3861, 0.6903, 0.6229], ["Mg", 0.9756, 0.2349, 0.7786], ["N", 0.1828, 0.0579, 0.6294], ["O", 0.8995, 0.1852, 0.7258], ["O", 0.0456, 0.6683, 0.8685], ["O", 0.4182, 0.0924, 0.9009], ["O", 0.1985, 0.4864, 0.8246], ["O", 0.6689, 0.0218, 0.689], ["Ti", 0.463, 0.5346, 0.5363], ["Mg", 0.3425, 0.8277, 0.7098], ["O", 0.5256, 0.7999, 0.8726], ["O", 0.2414, 0.6482, 0.596], ["O", 0.8761, 0.485, 0.8691], ["O", 0.1968, 0.9166, 0.7113], ["O", 0.8048, 0.5733, 0.7343], ["O", 0.2775, 0.2992, 0.6073], ["Mg", 0.0601, 0.842, 0.6932], ["Mg", 0.8884, 0.1248, 0.8804], ["O", 0.8854, 0.5844, 0.5122], ["O", 0.731, 0.7634, 0.5598], ["O", 0.3211, 0.3166, 0.7736], ["Mg", 0.6042, 0.7249, 0.7012], ["O", 0.0159, 0.6369, 0.7912], ["Ti", 0.5921, 0.7603, 0.9164], ["O", 0.694, 0.3552, 0.8568], ["O", 0.5209, 0.7927, 0.6054], ["O", 0.5964, 0.6024, 0.8978], ["O", 0.419, 0.4036, 0.975], ["O", 0.76, 0.8026, 0.7165], ["Mg", 0.6658, 0.7409, 0.84], ["Ti", 0.7829, 0.9183, 0.8889], ["O", 0.7975, 0.0903, 0.5392], ["Mg", 0.1192, 0.5828, 0.916], ["O", 0.7038, 0.3462, 0.498], ["O", 0.0248, 0.3222, 0.8311], ["Mg", 0.5044, 0.5104, 0.938], ["Mg", 0.1011, 0.9086, 0.5999], ["O", 0.6078, 0.5253, 0.564], ["Mg", 0.2304, 0.9804, 0.5164], ["O", 0.5991, 0.4137, 0.7724], ["Mg", 0.2472, 0.7438, 0.5453], ["O", 0.486, 0.7097, 0.9557], ["Mg", 0.9455, 0.1405, 0.6704], ["O", 0.0706, 0.0845, 0.7822], ["O", 0.5709, 0.3208, 0.6306], ["Mg", 0.2695, 0.0544, 0.6874], ["Mg", 0.3941, 0.1928, 0.7433], ["Ti", 0.5792, 0.3484, 0.7248], ["O", 0.54, 0.2348, 0.5504], ["O", 0.7764, 0.7041, 0.7958], ["O", 0.5642, 0.2002, 0.737], ["Mg", 0.5873, 0.5002, 0.6261], ["O", 0.356, 0.5551, 0.9074], ["O", 0.5693, 0.6296, 0.814], ["Ti", 0.7372, 0.8641, 0.7772], ["Mg", 0.5936, 0.8666, 0.5574], ["Mg", 0.0325, 0.969, 0.928], ["O", 0.7588, 0.0222, 0.7647], ["O", 0.7261, 0.9049, 0.8339], ["N", 0.2564, 0.5337, 0.7403], ["O", 0.7175, 0.07, 0.8803], ["Mg", 0.5313, 0.2946, 0.4925], ["Mg", 0.3266, 0.7037, 0.9305], ["O", 0.8445, 0.1783, 0.824], ["O", 0.9931, 0.8197, 0.9481], ["Mg", 0.7369, 0.3013, 0.6422], ["O", 0.3636, 0.2613, 0.4909], ["Ti", 0.3731, 0.148, 0.8516], ["O", 0.4279, 0.0636, 0.6314], ["O", 0.4039, 0.6767, 0.5331], ["O", 0.1854, 0.0123, 0.9514], ["N", 0.1411, 0.848, 0.8165], ["O", 0.8607, 0.01, 0.9325], ["Mg", 0.7063, 0.0812, 0.821], ["Mg", 0.5443, 0.1657, 0.6047], ["Mg", 0.7543, 0.2818, 0.9364], ["O", 0.8125, 0.1498, 0.6321], ["Mg", 0.6803, 0.5647, 0.7757], ["O", 0.9333, 0.9705, 0.6929], ["Mg", 0.5789, 0.0664, 0.9129], ["O", 0.0695, 0.498, 0.5939], ["Mg", 0.5321, 0.9699, 0.7304], ["Mg", 0.2836, 0.429, 0.8749], ["O", 0.2945, 0.839, 0.4896], ["Mg", 0.2411, 0.4771, 0.6009], ["O", 0.4337, 0.4306, 0.8436], ["Mg", 0.9813, 0.7351, 0.506], ["O", 0.6436, 0.9159, 0.9346], ["O", 0.6689, 0.4343, 0.9452], ["Mg", 0.2408, 0.9563, 0.7679], ["O", 0.054, 0.0911, 0.8837], ["Ti", 0.3034, 0.0313, 0.598], ["Mg", 0.5383, 0.9354, 0.6385], ["O", 0.1997, 0.6337, 0.9665], ["Ti", 0.7855, 0.9218, 0.6833], ["O", 0.9941, 0.6904, 0.7095], ["O", 0.6352, 0.1643, 0.9605], ["Mg", 0.6273, 0.0917, 0.5282], ["N", 0.4927, 0.626, 0.7337], ["O", 0.3762, 0.0335, 0.7358], ["O", 0.4875, 0.4599, 0.4896], ["O", 0.9256, 0.8447, 0.7745], ["Mg", 0.3049, 0.8195, 0.8383], ["Mg", 0.858, 0.4058, 0.7276], ["O", 0.0988, 0.6575, 0.4728], ["Mg", 0.14, 0.1876, 0.5854], ["Ti", 0.845, 0.3374, 0.8387], ["Mg", 0.4065, 0.3564, 0.6462], ["Mg", 0.1961, 0.6323, 0.7925], ["O", 0.9406, 0.9557, 0.5809], ["O", 0.0086, 0.1642, 0.5517], ["O", 0.4249, 0.5269, 0.6399]]}, "structure_after_r2scan": {"lattice_angstrom": [[11.81, 0.0, 0.0], [0.0, 11.81, 0.0], [0.0, 0.0, 33.21]], "sites_fractional": [["In", 0.9772, 0.9591, 0.445], ["In", 0.2659, 0.2695, 0.4419], ["In", 0.9772, 0.5373, 0.4542], ["In", 0.2219, 0.7455, 0.4422], ["In", 0.5169, 0.0126, 0.4462], ["In", 0.7412, 0.2507, 0.449], ["In", 0.5519, 0.5478, 0.4417], ["In", 0.7412, 0.783, 0.4524], ["P", 0.113, 0.3884, 0.4095], ["P", 0.372, 0.1212, 0.4011], ["P", 0.1181, 0.8773, 0.3958], ["P", 0.3741, 0.6298, 0.4037], ["P", 0.6268, 0.3801, 0.3997], ["P", 0.8779, 0.1281, 0.4071], ["P", 0.6236, 0.8844, 0.3985], ["P", 0.8562, 0.6353, 0.4017], ["In", 0.0011, 0.2525, 0.3592], ["In", 0.25, 0.0002, 0.3546], ["In", 0.9931, 0.7431, 0.3557], ["In", 0.2498, 0.5024, 0.3583], ["In", 0.5002, 0.2511, 0.3563], ["In", 0.7546, 0.0078, 0.3567], ["In", 0.4977, 0.7516, 0.3564], ["In", 0.7521, 0.5005, 0.355], ["P", 0.125, 0.125, 0.3112], ["P", 0.375, 0.375, 0.3112], ["P", 0.125, 0.625, 0.3112], ["P", 0.375, 0.875, 0.3112], ["P", 0.625, 0.125, 0.3112], ["P", 0.875, 0.375, 0.3112], ["P", 0.625, 0.625, 0.3112], ["P", 0.875, 0.875, 0.3112], ["In", 0.0, 0.0, 0.2667], ["In", 0.25, 0.25, 0.2667], ["In", 0.0, 0.5, 0.2667], ["In", 0.25, 0.75, 0.2667], ["In", 0.5, 0.0, 0.2667], ["In", 0.75, 0.25, 0.2667], ["In", 0.5, 0.5, 0.2667], ["In", 0.75, 0.75, 0.2667], ["P", 0.125, 0.375, 0.2223], ["P", 0.375, 0.125, 0.2223], ["P", 0.125, 0.875, 0.2223], ["P", 0.375, 0.625, 0.2223], ["P", 0.625, 0.375, 0.2223], ["P", 0.875, 0.125, 0.2223], ["P", 0.625, 0.875, 0.2223], ["P", 0.875, 0.625, 0.2223], ["In", 0.0, 0.25, 0.1778], ["In", 0.25, 0.0, 0.1778], ["In", 0.0, 0.75, 0.1778], ["In", 0.25, 0.5, 0.1778], ["In", 0.5, 0.25, 0.1778], ["In", 0.75, 0.0, 0.1778], ["In", 0.5, 0.75, 0.1778], ["In", 0.75, 0.5, 0.1778], ["P", 0.125, 0.125, 0.1334], ["P", 0.375, 0.375, 0.1334], ["P", 0.125, 0.625, 0.1334], ["P", 0.375, 0.875, 0.1334], ["P", 0.625, 0.125, 0.1334], ["P", 0.875, 0.375, 0.1334], ["P", 0.625, 0.625, 0.1334], ["P", 0.875, 0.875, 0.1334], ["In", 0.0011, 0.9927, 0.088], ["In", 0.2522, 0.2517, 0.0867], ["In", 0.0023, 0.5008, 0.0861], ["In", 0.2539, 0.7446, 0.0894], ["In", 0.502, 0.0014, 0.0881], ["In", 0.7519, 0.2436, 0.088], ["In", 0.4993, 0.4991, 0.0896], ["In", 0.7561, 0.7491, 0.0875], ["P", 0.1398, 0.381, 0.0383], ["P", 0.3795, 0.1246, 0.0398], ["P", 0.1154, 0.8516, 0.0448], ["P", 0.3641, 0.6074, 0.0441], ["P", 0.6199, 0.3679, 0.0467], ["P", 0.8675, 0.1071, 0.0411], ["P", 0.6431, 0.8928, 0.0414], ["P", 0.8722, 0.6213, 0.0403], ["In", 0.9734, 0.2717, 0.0112], ["In", 0.2224, 0.0042, 0.0108], ["In", 0.0198, 0.7036, 0.9891], ["In", 0.2438, 0.4665, 0.9702], ["In", 0.5038, 0.2596, 0.9937], ["In", 0.7391, 0.0254, 0.9793], ["In", 0.5011, 0.7503, 0.0218], ["In", 0.7594, 0.469, 0.0003], ["Mg", 0.6742, 0.7263, 0.6129], ["O", 0.4946, 0.1805, 0.8368], ["O", 0.9554, 0.594, 0.9417], ["O", 0.6877, 0.3197, 0.7047], ["O", 0.4245, 0.3815, 0.7034], ["Mg", 0.8335, 0.5973, 0.6724], ["O", 0.3529, 0.4367, 0.5569], ["Ti", 0.0735, 0.664, 0.6037], ["O", 0.2426, 0.2163, 0.7058], ["Mg", 0.9458, 0.4324, 0.9262], ["Mg", 0.5536, 0.3377, 0.8361], ["Mg", 0.7777, 0.015, 0.5984], ["O", 0.0678, 0.0064, 0.4986], ["Mg", 0.1084, 0.0331, 0.8339], ["O", 0.8969, 0.6352, 0.6133], ["O", 0.3148, 0.7781, 0.7606], ["Mg", 0.9253, 0.011, 0.7576], ["N", 0.6091, 0.6815, 0.4783], ["O", 0.1296, 0.4246, 0.9189], ["Ti", 0.0011, 0.7924, 0.8258], ["N", 0.816, 0.3809, 0.5952], ["O", 0.2802, 0.0262, 0.8488], ["Ti", 0.2252, 0.3774, 0.7313], ["Mg", 0.9699, 0.4062, 0.6331], ["O", 0.7416, 0.761, 0.8973], ["Mg", 0.9117, 0.7273, 0.9074], ["Ti", 0.878, 0.6829, 0.7573], ["Mg", 0.0109, 0.5227, 0.8354], ["Mg", 0.7113, 0.6235, 0.5248], ["Mg", 0.7165, 0.1489, 0.7258], ["N", 0.0536, 0.7486, 0.5593], ["Mg", 0.3838, 0.4516, 0.7942], ["O", 0.3222, 0.6829, 0.6777], ["O", 0.7645, 0.8671, 0.633], ["O", 0.6676, 0.6199, 0.6559], ["Mg", 0.2702, 0.001, 0.9143], ["O", 0.8982, 0.2799, 0.8998], ["O", 0.2688, 0.8406, 0.9093], ["O", 0.0576, 0.7872, 0.6385], ["Mg", 0.172, 0.2777, 0.6587], ["Mg", 0.7123, 0.5073, 0.893], ["N", 0.8658, 0.3516, 0.9741], ["Mg", 0.4463, 0.6054, 0.8624], ["O", 0.0858, 0.3795, 0.7545], ["O", 0.535, 0.9307, 0.5045], ["O", 0.2434, 0.2676, 0.8634], ["Mg", 0.0777, 0.2604, 0.8856], ["O", 0.9146, 0.8838, 0.8672], ["Mg", 0.8906, 0.2283, 0.5886], ["O", 0.487, 0.8607, 0.6863], ["Mg", 0.8842, 0.7896, 0.5885], ["Ti", 0.3834, 0.5631, 0.7044], ["O", 0.2651, 0.1208, 0.5544], ["Mg", 0.355, 0.2663, 0.55], ["O", 0.6055, 0.1463, 0.4701], ["Ti", 0.943, 0.038, 0.5343], ["Mg", 0.9058, 0.5154, 0.5685], ["Mg", 0.6773, 0.3608, 0.5565], ["N", 0.8766, 0.8615, 0.4827], ["O", 0.2512, 0.8976, 0.5713], ["O", 0.6172, 0.0119, 0.5841], ["O", 0.1705, 0.4325, 0.68], ["N", 0.5564, 0.8524, 0.7726], ["Mg", 0.047, 0.5148, 0.7118], ["O", 0.914, 0.4512, 0.6842], ["Ti", 0.4545, 0.7262, 0.7798], ["O", 0.3458, 0.6966, 0.8283], ["Mg", 0.4568, 0.7799, 0.4926], ["O", 0.024, 0.2467, 0.634], ["Mg", 0.1663, 0.3458, 0.8113], ["O", 0.8355, 0.379, 0.79], ["Mg", 0.3854, 0.6803, 0.623], ["Mg", 0.9604, 0.2381, 0.7812], ["N", 0.1767, 0.0517, 0.6309], ["O", 0.8795, 0.2022, 0.7266], ["O", 0.0299, 0.678, 0.8667], ["O", 0.4043, 0.1056, 0.9108], ["O", 0.1864, 0.5033, 0.8319], ["O", 0.6572, 0.0238, 0.6885], ["Ti", 0.4555, 0.5276, 0.5355], ["Mg", 0.3266, 0.826, 0.7041], ["O", 0.5134, 0.8113, 0.8765], ["O", 0.2373, 0.6442, 0.5965], ["O", 0.8701, 0.4902, 0.8709], ["O", 0.1689, 0.9013, 0.7096], ["O", 0.7847, 0.564, 0.7377], ["O", 0.2697, 0.3024, 0.6114], ["Mg", 0.0328, 0.8274, 0.6934], ["Mg", 0.8839, 0.1252, 0.8821], ["O", 0.8827, 0.579, 0.5111], ["O", 0.7324, 0.7593, 0.5594], ["O", 0.3045, 0.3067, 0.7785], ["Mg", 0.591, 0.7276, 0.6981], ["O", 0.9951, 0.6383, 0.7904], ["Ti", 0.5814, 0.7713, 0.9196], ["O", 0.6914, 0.3538, 0.8675], ["O", 0.5187, 0.7878, 0.6037], ["O", 0.5811, 0.6107, 0.901], ["O", 0.4047, 0.3827, 0.966], ["O", 0.7401, 0.8047, 0.7179], ["Mg", 0.6481, 0.7418, 0.8423], ["Ti", 0.7706, 0.9222, 0.8882], ["O", 0.7967, 0.0907, 0.5387], ["Mg", 0.1068, 0.6015, 0.9127], ["O", 0.6974, 0.3436, 0.498], ["O", 0.0161, 0.3341, 0.8345], ["Mg", 0.4971, 0.495, 0.9354], ["Mg", 0.0967, 0.9063, 0.6017], ["O", 0.6008, 0.521, 0.5624], ["Mg", 0.226, 0.9793, 0.5172], ["O", 0.5579, 0.4031, 0.7783], ["Mg", 0.2417, 0.7411, 0.5462], ["O", 0.4736, 0.7421, 0.9606], ["Mg", 0.9325, 0.1456, 0.6733], ["O", 0.0505, 0.0918, 0.7833], ["O", 0.5706, 0.3183, 0.6268], ["Mg", 0.2259, 0.05, 0.6921], ["Mg", 0.3557, 0.1728, 0.7489], ["Ti", 0.5491, 0.3273, 0.7305], ["O", 0.5354, 0.2287, 0.5491], ["O", 0.7471, 0.7106, 0.7939], ["O", 0.5312, 0.1772, 0.7402], ["Mg", 0.5876, 0.4982, 0.6247], ["O", 0.3421, 0.5597, 0.9157], ["O", 0.5487, 0.6311, 0.8155], ["Ti", 0.7094, 0.865, 0.7773], ["Mg", 0.5954, 0.8628, 0.5562], ["Mg", 0.0212, 0.9743, 0.9295], ["O", 0.7485, 0.0224, 0.7655], ["O", 0.7084, 0.9058, 0.8343], ["N", 0.2817, 0.5245, 0.7479], ["O", 0.7094, 0.0741, 0.8802], ["Mg", 0.5269, 0.2898, 0.492], ["Mg", 0.315, 0.7137, 0.9403], ["O", 0.8399, 0.1813, 0.8265], ["O", 0.9826, 0.8248, 0.9483], ["Mg", 0.7307, 0.301, 0.6445], ["O", 0.3601, 0.2526, 0.4905], ["Ti", 0.3596, 0.1573, 0.8608], ["O", 0.429, 0.064, 0.6272], ["O", 0.3949, 0.6682, 0.5311], ["O", 0.1614, 0.0392, 0.9565], ["N", 0.1332, 0.8585, 0.8172], ["O", 0.8555, 0.0166, 0.9313], ["Mg", 0.7067, 0.0805, 0.8217], ["Mg", 0.5471, 0.1615, 0.6032], ["Mg", 0.744, 0.2905, 0.932], ["O", 0.8051, 0.1486, 0.6328], ["Mg", 0.6438, 0.5667, 0.772], ["O", 0.9174, 0.9738, 0.6954], ["Mg", 0.5689, 0.0728, 0.9122], ["O", 0.0642, 0.4927, 0.594], ["Mg", 0.5093, 0.9797, 0.7282], ["Mg", 0.2763, 0.4359, 0.878], ["O", 0.2913, 0.8392, 0.4898], ["Mg", 0.2348, 0.4739, 0.5987], ["O", 0.4287, 0.438, 0.8512], ["Mg", 0.9758, 0.7316, 0.5064], ["O", 0.6404, 0.924, 0.9351], ["O", 0.6598, 0.4412, 0.9467], ["Mg", 0.2189, 0.9172, 0.7655], ["O", 0.0495, 0.0916, 0.8844], ["Ti", 0.298, 0.0291, 0.5992], ["Mg", 0.5317, 0.9328, 0.6361], ["O", 0.1804, 0.638, 0.9665], ["Ti", 0.772, 0.9231, 0.6846], ["O", 0.9642, 0.6762, 0.7087], ["O", 0.631, 0.1696, 0.9584], ["Mg", 0.626, 0.0873, 0.5272], ["N", 0.5016, 0.6254, 0.735], ["O", 0.344, 0.014, 0.7369], ["O", 0.4797, 0.4548, 0.4885], ["O", 0.9137, 0.8428, 0.7753], ["Mg", 0.2827, 0.8361, 0.8518], ["Mg", 0.8287, 0.3894, 0.7305], ["O", 0.0943, 0.6583, 0.4719], ["Mg", 0.1348, 0.187, 0.5898], ["Ti", 0.842, 0.3409, 0.8428], ["Mg", 0.4107, 0.3549, 0.6436], ["Mg", 0.2195, 0.6378, 0.7945], ["O", 0.9379, 0.9537, 0.5811], ["O", 0.0076, 0.1655, 0.5535], ["O", 0.4274, 0.5208, 0.6393]]}, "definitions": "The barrier for holes is the channel's valence edge less the insulator's, and that for electrons is the insulator's conduction edge less the channel's. By our own rule, the glass's valence edge passes over one filled level for every 20 anions, which in oxides usually puts it 0.2 to 0.7 eV under the highest, and with nitrogen can put it further. Its conduction edge passes over up to as many empty levels that are spread over fewer than ten atoms.", "run_times": ["r²SCAN and HSE06 on the channel's crystal in our DFT code (8 atoms): 28 s on 16 vCPUs (AMD EPYC).", "melt, quench and vibrations of the glass with PET-MAD, 6 runs (118 atoms): 1,181 to 2,520 s each on 4 vCPUs (AMD EPYC, Intel Xeon).", "r²SCAN relaxation of the glass in our DFT code, 6 runs (118 atoms): 210 to 645 s each on 16 vCPUs (AMD EPYC, Intel Xeon).", "levels of the glass in our DFT code, once with HSE06 and twice with dielectric-dependent PBE0, 6 runs (118 atoms): 359 to 879 s each on 16 vCPUs (AMD EPYC, Intel Xeon).", "melt and quench of the insulator on the channel with PET-MAD, 10 runs (271 atoms): 895 to 1,420 s each on 16 vCPUs (AMD EPYC, Intel Xeon).", "r²SCAN relaxation of the stack in our DFT code, 10 runs (271 atoms): 214 to 830 s each on 16 vCPUs (AMD EPYC, Intel Xeon)."]}